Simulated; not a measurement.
{"formula": "Yb2CoRuO6", "space_group": "P-1", "property": "relaxed structure and formation energy", "method": {"name": "r²SCAN+U (U = 2.3 eV on Co)", "program": "our DFT code", "known_error": "On oxides and halides with a U in our tests, it missed measured formation enthalpies by 0.03 eV per atom and volumes by 1% on average."}, "notes": ["The values with spin–orbit coupling rest on a further run, with no atom moved and the spins started along c. All the others leave it out. In our tests on six compounds, our DFT code and VASP differed by 0.01 eV per atom on average in the coupling's effect on the formation energy.", "The hull is built from a list of measured and predicted phases of these elements, in the same method. Most of those were relaxed by a learned potential and then loosely by DFT, which in a few left the potential's cell as it was.", "The energies of the metals with a U, and of O₂, F₂ and Cl₂, each have a shift that is fitted to measured formation enthalpies.", "The states at the Fermi level are averaged over about 0.1 eV.", "A label such as O1 counts that element's sites, in the structure's order.", "The crystal's structure is within 0.1 Å of space group C2/m.", "The formation energy is relative to fcc Yb, Co's fitted energy, hcp Ru and O₂'s fitted energy.", "r²SCAN binds trivalent Yb too weakly, by about 0.6 eV for each Yb atom beyond its usual error, and divalent YbCl₂ by 0.4, in our tests against measurement. It also puts Yb's filled 4f levels too high, which narrows the gap of a compound of divalent Yb or closes it.", "The magnetic orders were compared without spin–orbit coupling, which is strong on Ru, and can change which is lowest.", "r²SCAN+U can choose the wrong magnetic order, or give one to a crystal that really has none."], "caution": "Some of these results are doubtful; see the notes after them.", "structure": {"cell": {"a": 5.501, "b": 5.405, "c": 5.476, "alpha": 119.95, "beta": 91.44, "gamma": 119.14}, "sites": [["Yb", "2i", 0.2809, 0.5267, 0.7771], ["Co", "1a", 0, 0, 0], ["Ru", "1f", 0.5, 0, 0.5], ["O", "2i", 0.1441, 0.8813, 0.6152], ["O", "2i", 0.3233, 0.5069, 0.1806], ["O", "2i", 0.3282, 0.0091, 0.1877]], "relaxed_in": "r²SCAN+U (U = 2.3 eV on Co)", "before_relaxation": {"source": "a calculated one from the Alexandria database", "space_group": "P-1", "cell": {"a": 5.359, "b": 5.391, "c": 5.409, "alpha": 119.5, "beta": 90.77, "gamma": 118.88}, "sites": [["Yb", "2i", 0.2693, 0.5207, 0.7708], ["Co", "1a", 0, 0, 0], ["Ru", "1f", 0.5, 0, 0.5], ["O", "2i", 0.1562, 0.9058, 0.6451], ["O", "2i", 0.3052, 0.5066, 0.1959], ["O", "2i", 0.3069, 0.0059, 0.1913]]}}, "values": {"formation_energy_eV_per_atom": -2.359, "energy_above_hull_meV_per_atom": 77, "band_gap_eV": 0.0, "states_at_fermi_level_per_eV_per_atom": 0.92, "unenhanced_sommerfeld_coefficient_mJ_per_K2_per_mol_of_atoms": 2.17, "density_g_per_cm3": 8.68, "volume_Å3_per_atom": 11.52, "magnetic_order": "ferrimagnetic", "kind_of_order_is_decided_in_this_method": true, "net_moment_μB_per_formula_unit": 1.0, "formation_energy_with_spin_orbit_eV_per_atom": -2.376, "band_gap_with_spin_orbit_eV": 0.0, "states_at_fermi_level_with_spin_orbit_per_eV_per_atom": 0.96, "dimensions_of_bonding": 3, "is_polar": false, "nearest_neighbours_Å": {"Ru–O": 1.96, "Co–O": 2.02, "Yb–O": 2.22}, "neighbours": {"Yb": "7 O (5 at 2.22 to 2.32 and 2 at 2.80 to 2.84 Å) [4 more O at 3.17 to 3.26 Å]", "Co": "6 O (2 at 2.02, 2 at 2.03 and 2 at 2.17 Å) [CoO₆ octahedron, angles 85 to 95°]", "Ru": "6 O (2 at 1.96 and 4 at 1.97 Å) [RuO₆ octahedron, angles 86 to 94°]", "O1": "1 Ru at 1.97 Å, 1 Co at 2.17 Å and 3 Yb (1 at 2.22, 1 at 2.80 and 1 at 2.84 Å)", "O2": "1 Ru at 1.96 Å, 1 Co at 2.03 Å (Ru–O–Co 147°) and 2 Yb at 2.28 and 2.29 Å", "O3": "1 Ru at 1.97 Å, 1 Co at 2.02 Å (Ru–O–Co 148°) and 2 Yb at 2.28 and 2.32 Å"}, "shortest_distances_of_other_pairs_Å": {"Yb–Ru": 3.21, "Yb–Co": 3.23, "Yb–Yb": 3.6, "Co–Ru": 3.83}, "lowest_mixture_of_other_formulas": [{"formula": "Yb2Ru2O7", "space_group": "Fd-3m", "share_of_atoms": 0.55, "formation_energy_eV_per_atom": -2.363, "structure_is_from": "the Materials Project"}, {"formula": "Yb2O3", "space_group": "Ia-3", "share_of_atoms": 0.25, "formation_energy_eV_per_atom": -3.558, "structure_is_from": "the Materials Project"}, {"formula": "CoO", "space_group": "P6_3mc", "share_of_atoms": 0.2, "formation_energy_eV_per_atom": -1.233, "structure_is_from": "the Materials Project"}], "energy_above_that_mixture_meV_per_atom": 77}, "notes_on_the_results": {"notes": ["DFT reaches this structure both by itself and after a learned potential has taken the relaxation's first steps. No distortion of lower symmetry was looked for, except any that an order of spins or orbitals brings, so the crystal may be unstable against one.", "Through its 7 O, Yb shares edges with 4 Yb, 3 Co and 3 Ru, and corners with 2 Yb, 1 Co and 1 Ru. Through its 6 O, Co shares edges with 6 Yb, and corners with 2 Yb and 6 Ru. Through its 6 O, Ru shares edges with 6 Yb, and corners with 2 Yb and 6 Co.", "Another structure of this formula, one built by analogy with a form of La₂CoRuO₆, in space group P2_1/c, lies 71 meV per atom below the crystal. That structure has a formation energy of −2.430 eV per atom and 11.3 Å³ per atom, and is listed with 20 atoms in its primitive cell. On its own mesh of k-points, that structure's gap is 0.1 eV in r²SCAN+U (a full calculation may find another magnetic order, and a gap that differs by about 1 eV).", "The CoO in the mixture lies 4 meV per atom below its usual form, which is in space group Fm-3m (COD 1533087).", "Occupations of the d shells' natural orbitals, out of 1 for each spin, with U = 2.3 eV on Co: Co, majority 0.99 × 3, 0.98, 0.97 and minority 0.99, 0.98, 0.15, 0.11, 0.05.", "The electrons with a U may settle in several states, and this is the lowest that a search found in this cell.", "The crystal comes out as a metal with its U, which suits insulators: a U favours moments, and an order of charges or orbitals that would open a gap can be missed."]}, "run_times": {"relaxation_and_ground_state": ["The learned potential PET-OMat, first guess at the structure, which DFT may not use (10 atoms): 11 s on 4 vCPUs (Intel Xeon).", "Our DFT code, r²SCAN+U single point, 8 runs (10 atoms): from 51 s (48 k-points, spin-polarised, light settings) to 8.5 min (108 k-points, spin-polarised) on 4 vCPUs (Intel Xeon), summing to 32 min.", "Our DFT code, r²SCAN+U single point, 16 runs (spin-polarised, light settings): from 25 s (10 atoms, 6×6×6 k-mesh) to 11 min (20 atoms, 108 k-points) on 16 vCPUs, summing to 36 min.", "Our DFT code, r²SCAN+U single point, 2 runs (20 atoms, 450 k-points, spin-polarised): 36 to 39 min each on 32 vCPUs (Intel Xeon).", "Our DFT code, r²SCAN+U search for the lowest filling of the orbitals, 4 runs (10 atoms, 3×3×3 k-mesh, spin-polarised, light settings): 2.2 to 4.1 min each on 4 vCPUs (Intel Xeon), summing to 12 min.", "Our DFT code, r²SCAN+U relaxation, 8 runs: from 3.8 min (10 atoms, 5×5×5 k-mesh, spin-polarised, 7 steps) to 41 min (10 atoms, 7×7×7 k-mesh, spin-polarised, 15 steps) on 16 vCPUs, summing to 2.3 h.", "Our DFT code, r²SCAN+U relaxation, 7 runs (spin-polarised): from 11 min (10 atoms, 9×9×9 k-mesh, 2 steps) to 2.8 h (20 atoms, 196 k-points, 25 steps) on 32 vCPUs, summing to 7.5 h.", "Our DFT code, r²SCAN+U single point, with its SCF unconverged, 4 runs (20 atoms, spin-polarised): from 8.9 min (450 k-points) to 60 min (108 k-points, light settings) on 16 vCPUs (Intel Xeon), summing to 92 min.", "Our DFT code, r²SCAN+U relaxation, with its SCF unconverged, 9 runs (spin-polarised): from 2.6 min (20 atoms, 168 k-points) to 15 min (20 atoms, 450 k-points) on 16 vCPUs (Intel Xeon), summing to 72 min.", "Our DFT code, r²SCAN+U relaxation, with its SCF unconverged (20 atoms, 450 k-points, spin-polarised): 2.2 h on 32 vCPUs (Intel Xeon).", "Our DFT code, r²SCAN+U single point with band energies, 3 runs (10 atoms, 900 k-points, spin-polarised): from 3.5 min to 7.3 min (both of those: bands at 434 k-points) on 16 vCPUs, summing to 14 min.", "Our DFT code, r²SCAN+U single point with density of states (10 atoms, 210 k-points, 1,680-point k-mesh for the density of states, spin-polarised): 96 s on 16 vCPUs (Intel Xeon).", "Our DFT code, r²SCAN+U+SOC single point with density of states (10 atoms, 210 k-points, 1,680-point k-mesh for the density of states): 19 min on 16 vCPUs (Intel Xeon).", "Together these used 454 vCPU-hours."]}}